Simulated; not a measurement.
{"formula": "Ca3Mg", "space_group": "P6_3/mmc", "property": "relaxed structure and formation energy", "method": {"name": "r²SCAN", "program": "dft", "known_error": "On alloys and other crystals with few anions or none in our tests, it missed measured formation enthalpies by 0.05 eV per atom and volumes by 1.5% on average. Its competing phases and elements may have used any of our builds. Put on one zero, their energies agreed within 0.13 meV per atom in nine of ten, but about one magnetic run in fifty ended in another state."}, "notes": ["A learned potential took the relaxation's first steps, and DFT finished it. No distortion of lower symmetry was looked for, except any that an order of spins or orbitals brings, so the crystal may be unstable against one.", "The hull is built from a list of measured and predicted phases of these elements, in the same method. Most of those were relaxed by a learned potential and then loosely by DFT, which in a few left the potential's cell as it was.", "The states at the Fermi level are averaged over about 0.1 eV.", "The formation energy is relative to fcc Ca and hcp Mg.", "The relaxed crystal is itself among the listed phases, one from the Materials Project."], "caution": "Some of these results are doubtful; see the notes after them.", "values": {"formation_energy_eV_per_atom": -0.006, "energy_above_hull_meV_per_atom": 44, "cohesive_energy_eV_per_atom": 2.0, "band_gap_eV": 0.0, "states_at_fermi_level_per_eV_per_atom": 1.14, "unenhanced_sommerfeld_coefficient_mJ_per_K2_per_mol_of_atoms": 2.68, "density_g_per_cm3": 1.63, "volume_Å3_per_atom": 36.79, "magnetic_order": "ferromagnetic", "kind_of_order_is_decided_in_this_method": false, "net_moment_μB_per_formula_unit": 0.2, "dimensions_of_bonding": 3, "is_polar": false, "nearest_neighbours_Å": {"Ca–Ca": 3.65, "Ca–Mg": 3.69}, "neighbours": {"Ca": "8 Ca (2 at 3.65, 4 at 3.75 and 2 at 3.84 Å) and 4 Mg (2 at 3.69 and 2 at 3.75 Å) [anticuboctahedron]", "Mg": "12 Ca (6 at 3.69 and 6 at 3.75 Å) [anticuboctahedron]"}, "lowest_mixture_of_other_formulas": [{"formula": "Ca", "share_of_atoms": 0.625}, {"formula": "CaMg2", "space_group": "P6_3/mmc", "share_of_atoms": 0.375, "formation_energy_eV_per_atom": -0.131, "structure_is_from": "the Materials Project"}], "energy_above_that_mixture_meV_per_atom": 44}, "structure": {"cell": {"a": 7.492, "c": 6.054}, "sites": [["Ca", "6h", 0.8293, 0.6586, 0.25], ["Mg", "2c", "1/3", "2/3", 0.25]], "relaxed_in": "r²SCAN", "before_relaxation": {"source": "a calculated one from the Materials Project", "space_group": "P6_3/mmc", "cell": {"a": 7.49, "c": 6.061}, "sites": [["Ca", "6h", 0.8292, 0.6584, 0.25], ["Mg", "2c", "1/3", "2/3", 0.25]]}}, "notes_on_the_results": {"notes": ["Another structure of this formula, one from Alexandria in space group P4/mmm, lies 27 meV per atom below the crystal. That structure has a formation energy of −0.033 eV per atom and 37.3 Å³ per atom, and is listed with 4 atoms in its primitive cell. On its own mesh of k-points, that structure's gap is zero in r²SCAN.", "The magnetic order is undecided, since a rougher run with opposed spins, which are slight within the atomic spheres, ended near or below parallel spins and wasn't followed up. DFT often gives a metal weak moments that the real one lacks, so this one's may not be real."]}, "run_times": {"relaxation_and_ground_state": ["The learned potential PET-MAD, first guess at the structure, which DFT may not use (8 atoms): 10 s on 4 vCPUs (AMD EPYC).", "r²SCAN single point, 6 runs (8 atoms): from 6 s (150 k-points, light settings) to 76 s (150 k-points, spin-polarised, light settings) on 4 vCPUs, summing to 3.0 min.", "r²SCAN single point, 3 runs (16 atoms, spin-polarised, light settings): from 7 s (75 k-points) to 18 s (108 k-points) on 16 vCPUs (AMD EPYC), summing to 38 s.", "r²SCAN relaxation, 3 runs (8 atoms, spin-polarised, 4 steps): from 14 s (150 k-points) to 26 s (392 k-points) on 16 vCPUs, summing to 56 s.", "r²SCAN single point with band energies (8 atoms, 392 k-points, bands at 92 k-points, spin-polarised): 18 s on 16 vCPUs (AMD EPYC).", "Together these used 42 vCPU-minutes."]}}